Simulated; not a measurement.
{"formula": "C7H6CuMo2N4O7", "space_group": "P-1", "property": "surface energy and band edges", "of": {"face": "(1 0 2)", "termination": "O, with O at 0.09 Å and OH at 0.21 Å beneath it as cut"}, "method": {"name": "r²SCAN+rVV10 on a slab, with HSE06 for the band edges that are marked so", "program": "dft", "known_error": "Magnets with a gap are untested, and on ten faces of other crystals ionisation energies were on average 0.8 eV too low in r²SCAN and 0.4 eV off in HSE06, and up to 1.7 and 1.1 too low."}, "notes": ["The slab was started in the crystal's magnetic order, and no other was tried at the face.", "The band edges are the crystal's own, and leave out the face's states in the gap.", "Layers, chains or molecules can stay where the learned potential left them, with forces under the limit, so the outer atoms' moves are unsure.", "The moments are sizes, for each element's outermost atoms, however deep those lie. Each is within a sphere whose radius is about 0.4 of its atom's shortest bond, so a change in that bond at the face changes the value by that alone.", "The cut breaks 2.7 Mo–O (1.76 to 2.45 Å) and 1.3 Cu–O (2.41 Å) bonds per nm², for the two new faces together.", "The slab's atoms weren't shaken in DFT, so any distortion that orders the orbitals at the face may have been missed. In our tests with a U on six faces whose ions have a choice of orbitals, shaking lowered two surface energies, by 12 and 23%.", "The slab is bare and stoichiometric. A learned potential (PET-OMat) chose its cut and starting positions, from which r²SCAN+rVV10 relaxed it, with its middle held. A reconstruction may have been missed.", "The remaining notes are on the crystal's structure and ground state.", "r²SCAN binds monovalent Cu in oxides too weakly against divalent Cu and the metal, by about 0.1 eV for each Cu atom in our test against measurement. So it makes Cu₂O unstable against CuO and Cu, though the real one is stable.", "Without a U, the gap in r²SCAN+rVV10 of a compound with moments on an open d shell can be several times too narrow.", "r²SCAN+rVV10 can choose the wrong magnetic order, or give one to a crystal that really has none."], "caution": "Some of these results are doubtful; see the notes after them.", "structure": {"cell": {"a": 5.088, "b": 9.415, "c": 12.194, "alpha": 110.54, "beta": 94.09, "gamma": 90.74}, "sites": [["Cu", "2i", 0.2483, 0.0719, 0.1193], ["Mo", "2i", 0.1728, 0.0662, 0.7229], ["Mo", "2i", 0.3713, 0.1177, 0.4395], ["C", "2i", 0.0361, 0.6557, 0.7192], ["C", "2i", 0.0667, 0.5007, 0.6646], ["C", "2i", 0.1963, 0.7355, 0.0229], ["C", "2i", 0.2744, 0.5477, 0.2335], ["C", "2i", 0.306, 0.3926, 0.182], ["C", "2i", 0.3114, 0.6096, 0.9486], ["C", "2i", 0.4958, 0.3281, 0.0991], ["O", "2i", 0.0436, 0.1605, 0.4126], ["O", "2i", 0.0543, -0.0029, 0.8297], ["O", "2i", 0.1227, 0.8777, 0.3373], ["O", "2i", 0.3148, 0.2409, 0.8062], ["O", "2i", 0.3398, 0.0447, 0.5685], ["O", "2i", 0.4883, 0.9265, 0.7078], ["O", "2i", 0.485, 0.7069, 0.4841], ["N", "2i", 0.0913, 0.5949, 0.3092], ["N", "2i", 0.1516, 0.2926, 0.2077], ["N", "2i", 0.3136, 0.8637, 0.0194], ["N", "2i", 0.4991, 0.175, 0.055], ["H", "2i", 0.0354, 0.7421, 0.077], ["H", "2i", 0.0832, 0.716, 0.3442], ["H", "2i", 0.1642, 0.738, 0.7037], ["H", "2i", 0.2137, 0.4527, 0.603], ["H", "2i", 0.2662, 0.4907, 0.9303], ["H", "2i", 0.3942, 0.6338, 0.2174]], "relaxed_in": "r²SCAN+rVV10", "starting_structure": "a measured one from the Crystallography Open Database", "slab": {"atoms": 270, "thickness_A": 18.2, "surface_cell": {"a": 9.42, "b": 16.43, "gamma": 104.6}}}, "values": {"surface_energy_J_per_m2": 0.24, "ionisation_energy_eV": 6.75, "electron_affinity_eV": 4.95, "ionisation_energy_hse06_eV": 7.6, "electron_affinity_hse06_eV": 4.62, "gap_at_face_eV": 1.65, "filled_surface_states_above_valence_top_eV": 0.15, "tensile_surface_stress_averaged_over_directions_N_per_m": -0.2, "outer_atoms_move_out_from_slab_middle_A": {"O": 0.06}, "moment_within_spheres_of_topmost_atoms_μB": {"Cu": 0.64}, "their_moment_within_spheres_in_the_crystal_μB": {"Cu": 0.64}}, "ground_state": {"method": "r²SCAN+rVV10", "program": "dft", "energy_above_hull_meV_per_atom": 199, "magnetic_order": "antiferromagnetic"}, "notes_on_the_results": {"notes": ["Relaxing forms new O–H bonds of 0.98 Å.", "It moves O atoms by up to 2.8 Å, so the values are of a face that has rearranged, and may no longer end as it was cut.", "Another cut of this face gives 0.23 J/m².", "The remaining notes are on the crystal's structure and ground state.", "Its volume ends 7% smaller than in the measured structure from which it began. The calculation leaves out thermal and zero-point expansion."]}, "run_times": {"this_property": ["The learned potential PET-OMat, first guess at the structure, which DFT may not use (54 atoms): 45 s on 4 vCPUs (AMD EPYC).", "The learned potential PET-OMat, screening and relaxations of candidate slabs, 6 runs: from 10 s (at most 96 atoms) to 24 min (at most 200 atoms, 12 faces) on 16 vCPUs (AMD EPYC), summing to 41 min.", "r²SCAN+rVV10 relaxation in a fixed cell, 7 runs (spin-polarised, cell with vacuum): from 2.4 min (108 atoms, 4 k-points, 12 steps) to 9.4 min (162 atoms, 10 k-points, 12 steps) on 16 vCPUs, summing to 42 min.", "r²SCAN+rVV10 single point, 13 runs (spin-polarised): from 35 s (54 atoms, 24 k-points) to 6.6 min (270 atoms, 6 k-points, cell with vacuum) on 16 vCPUs, summing to 29 min.", "r²SCAN+rVV10 single point with band energies, 4 runs (spin-polarised): from 26 s (54 atoms, 16 k-points, bands at 1 k-point) to 14 min (270 atoms, 6 k-points, bands at 14 k-points, cell with vacuum) on 16 vCPUs, summing to 36 min.", "HSE06 single point with band energies (54 atoms, 16 k-points, bands at 4 k-points, spin-polarised): 95 s on 32 vCPUs (AMD EPYC).", "HSE06 single point, 3 runs (spin-polarised, cell with vacuum): from 6.3 min (162 atoms, 2 k-points) to 8.4 min (108 atoms, 4 k-points) on 16 vCPUs (AMD EPYC), summing to 22 min.", "Together these used 46 vCPU-hours.", "These runs were for 4 cuts of its faces together."]}}